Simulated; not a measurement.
{"material": "amorphous SiO₂/largely crystalline HfO₂ with an oxide layer of 75% Nd and 25% Dy", "family": "dipole layers between amorphous silica and largely crystalline hafnia", "design": {"dopant": "Dy", "codopant": "Nd", "share": 75}, "added_cations_1e14_per_cm2": {"Dy": 1.81, "Nd": 5.44}, "method": "Learned potentials made this structure. NEP89 quenched the two films, and PET-MAD relaxed them, and then, with every mass set to 25 u, melted the middle of the stack at 5000 K, held it at 3200 K for 4.5 ps, cooled it to 1400 K in 9 ps and then to 100 K, and relaxed it. r²SCAN in our DFT code at 500 eV (PAW, Γ point, dipole correction) then relaxed it for up to 12 steps, towards 0.12 eV/Å. Atoms tagged 0 stayed where the potentials put them, and those tagged 2 moved as one body. The undoped stacks' and crystalline oxides' values were calculated beforehand in our DFT code, with the same PAW files. A threshold shift is the vacuum step of a blank, which is the same stack with a layer of HfO₂, less this stack's. The learned potential is poor for open 4f shells, so it melted Y in place of Dy, and only the DFT relaxation tells the two apart. There Dy is trivalent, with its 4f electrons held in the core, so their levels are left out of the gap. The learned potential is poor for open 4f shells, so it melted La in place of Nd, and only the DFT relaxation tells the two apart. There Nd is trivalent, with its 4f electrons held in the core, so their levels are left out of the gap.", "check_against_measurements": "This method missed its check: for six elements, differences between mean shifts were 0.32 V off, where 0.25 was allowed and predicting no change gives 0.44. That supports a large change's direction, and not its size. The other quantities are unchecked. Measured with Dy alone, in other stacks: about −0.25 V from a 1 nm cap, of which an unknown share reached the interface (Van Elshocht et al., Journal of Vacuum Science and Technology B 27, 209, 2009). No measured shift was compared for Nd.", "limits": "There is no silicon channel, gate metal or fixed charge, and the layer was put at the interface by hand. The potentials have no explicit long-range electrostatics. PET-MAD's energies favour large dipoles more than r²SCAN's do, so it probably exaggerates differences between layers. The slab's free faces can set its gap. The melt's height is fixed by an assumed volume for each oxide, which the added thickness mostly repeats.", "note": "This is one small glass. Its step scatters from glass to glass by 0.6 to 1.2 V, depending on the layer, so only the mean of many is a prediction. A state's shares are as our DFT code divides it among the atoms, and another division would give other shares.", "caution": "Some of these results are doubtful; see the notes after them.", "zero_of_the_shifts": "The blank only adds HfO₂ to HfO₂, which should shift nothing, yet its vacuum step lies 0.26 ± 0.05 V from that of the stack with no layer, for an unknown cause. So the zero of these shifts is unsure by about that much, and those from the blank were mostly more negative than the measured ones.", "threshold_shift_of_all_cells_V": {"mean": -0.584, "standard_error": 0.072, "cells": 128, "mean_from_the_stack_with_no_layer": -0.319}, "r2SCAN": {"vacuum_step_hafnia_less_silica_eV": -0.003, "slab_gap_eV": 3.799, "highest_filled_state_shares": {"Si": 0.0, "O": 0.93, "Hf": 0.06, "Nd": 0.0, "Dy": 0.0}, "lowest_empty_state_shares": {"Si": 0.18, "O": 0.64, "Hf": 0.0, "Nd": 0.18, "Dy": 0.0}, "threshold_shift_V": -1.37, "largest_force_left_eV_per_angstrom": 0.598, "dopants": {"Dy": {"effective_coordination_number": 5.52, "oxygen_bond_angstrom": 2.282, "share_of_its_oxygens_on_Si": 0.55, "share_of_its_oxygens_on_Hf": 0.55}, "Nd": {"effective_coordination_number": 5.27, "oxygen_bond_angstrom": 2.381, "share_of_its_oxygens_on_Si": 0.48, "share_of_its_oxygens_on_Hf": 0.67}}, "Si_O_Si_bridges": 41, "oxygens_on_one_Si": 14, "O_O_bonds": 0}, "structure_from_the_learned_potentials": {"cell_angstrom": [10.5, 10.5, 29.0], "elements": "Si Si Si O Si O Si O O O O Si Si Si Si O O Si O Si Si O O Si O Si O O Si O O Si O Si O Si Si O Si Si Si O O O O O O O O Si O O O O Si O O O O O O O O O O O O O O O O O O Hf Hf O O O O O O O O O Hf O O O O O O O O Hf O O O Hf O Hf O O Hf O Hf Hf Hf O O O Hf O O Hf Hf O O Hf O O Hf Hf O O O Hf Hf O O Hf Hf O Hf O O O O Hf Hf O O Hf O O O O O O O Nd O Dy Nd Dy O O O O Nd O O Nd Nd Nd", "tags": "10111100011101110101110110100110100001000111000001010100100100000101011121111211211122212221211122121122112222222211222211212111121121211212122111111111111111111111", "positions_angstrom": [[3.522, 7.069, 10.979], [4.583, 10.281, 6.011], [6.37, 7.492, 10.731], [8.08, 10.461, 12.015], [5.56, 0.117, 16.782], [8.211, 4.055, 10.038], [7.96, 3.932, 8.397], [3.571, 0.845, 5.253], [2.392, 4.998, 7.515], [3.115, 5.891, 14.746], [5.644, 7.043, 9.393], [1.353, 10.226, 13.217], [2.43, 1.911, 5.77], [2.05, 9.788, 10.21], [5.098, 2.785, 10.47], [1.018, 9.284, 9.054], [4.439, 0.126, 7.614], [2.062, 5.7, 13.463], [9.932, 1.533, 7.269], [7.184, 4.693, 11.193], [6.668, 0.842, 12.285], [5.038, 7.306, 11.686], [4.771, 2.489, 8.792], [8.395, 9.761, 10.575], [5.694, 4.311, 10.581], [3.667, 1.329, 8.415], [3.177, 6.264, 9.608], [2.744, 3.464, 5.342], [8.448, 7.494, 6.568], [6.989, 8.939, 10.399], [2.85, 0.616, 9.653], [3.612, 7.319, 6.298], [2.96, 6.106, 12.151], [7.721, 10.218, 5.829], [0.664, 5.128, 5.649], [2.115, 6.365, 8.346], [6.062, 6.389, 8.036], [6.355, 1.839, 11.0], [2.249, 4.91, 5.89], [8.604, 1.15, 8.123], [9.87, 1.815, 5.665], [3.793, 2.623, 11.397], [2.963, 8.569, 10.727], [9.503, 8.577, 10.376], [9.361, 3.34, 5.328], [0.924, 1.578, 5.201], [7.606, 2.42, 7.938], [9.434, 7.773, 7.846], [8.337, 8.736, 5.527], [10.399, 8.081, 9.095], [4.711, 6.505, 7.176], [6.649, 5.488, 15.55], [7.852, 10.403, 7.442], [7.041, 1.51, 13.726], [9.651, 4.77, 6.072], [9.295, 4.494, 7.644], [0.723, 6.671, 9.152], [6.132, 10.405, 5.484], [3.072, 6.178, 5.242], [4.262, 10.353, 15.868], [4.128, 8.732, 5.712], [7.008, 7.414, 7.262], [8.808, 6.131, 5.737], [6.715, 4.896, 8.026], [2.352, 7.602, 7.308], [6.691, 9.517, 16.588], [8.712, 0.802, 5.086], [10.45, 9.794, 13.811], [2.51, 1.845, 7.397], [8.832, 0.546, 9.623], [1.756, 1.338, 13.459], [1.758, 4.112, 13.347], [8.706, 1.774, 23.841], [0.73, 8.602, 18.348], [8.766, 10.428, 19.764], [1.186, 8.241, 16.46], [8.25, 7.882, 15.458], [8.676, 3.524, 21.886], [6.939, 3.956, 19.005], [7.488, 8.975, 19.772], [1.022, 8.76, 23.914], [4.522, 8.744, 20.268], [10.129, 2.597, 12.617], [0.848, 6.684, 13.613], [4.831, 5.262, 22.37], [8.71, 8.766, 23.85], [8.674, 0.013, 21.894], [1.524, 5.156, 16.861], [5.951, 3.515, 22.074], [3.461, 1.766, 23.852], [8.679, 7.024, 21.885], [4.826, 1.952, 20.23], [0.706, 7.018, 22.085], [3.345, 3.491, 19.811], [7.634, 1.51, 19.162], [9.532, 5.31, 20.188], [3.462, 8.757, 23.841], [7.42, 7.015, 23.467], [9.828, 7.02, 18.13], [10.086, 5.27, 22.372], [4.597, 3.65, 14.775], [1.844, 6.93, 19.147], [7.415, 3.519, 23.467], [3.427, 6.995, 21.893], [8.407, 7.219, 19.661], [3.674, 0.081, 19.744], [10.086, 8.765, 22.383], [3.421, 0.019, 21.896], [3.422, 3.506, 21.887], [3.46, 5.253, 23.847], [10.087, 1.767, 22.379], [1.02, 1.768, 23.909], [1.017, 5.268, 23.905], [7.418, 0.017, 23.475], [6.522, 7.343, 16.455], [7.117, 6.751, 18.291], [0.699, 3.517, 22.088], [2.171, 0.013, 23.484], [6.271, 8.763, 23.898], [0.7, 0.015, 22.101], [8.679, 3.401, 19.741], [3.834, 7.089, 19.372], [6.266, 5.266, 23.896], [1.992, 2.617, 15.882], [8.707, 5.274, 23.837], [0.536, 5.363, 18.576], [5.945, 2.363, 18.496], [9.796, 3.694, 18.103], [9.655, 1.66, 15.605], [2.17, 7.009, 23.477], [3.188, 4.147, 16.153], [10.036, 8.708, 20.219], [4.83, 1.767, 22.376], [9.669, 4.357, 14.954], [6.268, 1.772, 23.9], [9.92, 1.756, 20.24], [2.428, 9.551, 18.665], [4.838, 8.761, 22.374], [0.327, 2.831, 14.455], [5.946, 0.016, 22.09], [4.143, 3.494, 17.866], [2.17, 3.513, 23.475], [5.952, 7.012, 22.076], [4.376, 5.29, 20.138], [6.213, 1.648, 16.552], [1.261, 10.376, 11.51], [5.091, 0.325, 18.328], [2.432, 1.645, 19.377], [7.426, 6.343, 11.132], [7.551, 3.416, 15.026], [9.988, 10.261, 18.102], [3.27, 8.277, 15.579], [0.662, 1.803, 17.874], [5.288, 5.717, 13.85], [4.417, 7.326, 17.486], [5.33, 0.026, 12.573], [1.559, 4.104, 19.623], [7.109, 4.415, 12.776], [8.529, 10.193, 14.906], [2.649, 9.462, 13.762], [5.231, 7.6, 14.85], [10.111, 6.623, 15.49], [4.1, 1.299, 13.993], [1.385, 2.586, 11.423]]}, "structure_after_r2SCAN": {"cell_angstrom": [10.5, 10.5, 29.0], "elements": "Si Si Si O Si O Si O O O O Si Si Si Si O O Si O Si Si O O Si O Si O O Si O O Si O Si O Si Si O Si Si Si O O O O O O O O Si O O O O Si O O O O O O O O O O O O O O O O O O Hf Hf O O O O O O O O O Hf O O O O O O O O Hf O O O Hf O Hf O O Hf O Hf Hf Hf O O O Hf O O Hf Hf O O Hf O O Hf Hf O O O Hf Hf O O Hf Hf O Hf O O O O Hf Hf O O Hf O O O O O O O Nd O Dy Nd Dy O O O O Nd O O Nd Nd Nd", "tags": "10111100011101110101110110100110100001000111000001010100100100000101011121111211211122212221211122121122112222222211222211212111121121211212122111111111111111111111", "positions_angstrom": [[3.62, 7.192, 10.877], [4.583, 10.281, 6.011], [6.429, 7.586, 10.654], [8.109, 10.509, 11.966], [5.569, 0.413, 16.484], [8.218, 4.084, 10.012], [7.96, 3.932, 8.397], [3.571, 0.845, 5.253], [2.392, 4.998, 7.515], [3.152, 6.105, 14.527], [5.639, 7.106, 9.358], [1.282, 10.373, 13.123], [2.43, 1.911, 5.77], [1.998, 9.835, 10.173], [5.124, 2.82, 10.451], [1.008, 9.288, 8.996], [4.439, 0.126, 7.614], [2.13, 5.853, 13.238], [9.932, 1.533, 7.269], [7.187, 4.748, 11.135], [6.772, 0.973, 12.288], [5.107, 7.501, 11.61], [4.771, 2.489, 8.792], [8.454, 9.801, 10.562], [5.686, 4.368, 10.535], [3.667, 1.329, 8.415], [3.223, 6.352, 9.537], [2.744, 3.464, 5.342], [8.448, 7.494, 6.568], [7.057, 9.007, 10.266], [2.82, 0.65, 9.633], [3.612, 7.319, 6.298], [3.16, 6.151, 12.009], [7.721, 10.218, 5.829], [0.664, 5.128, 5.649], [2.115, 6.365, 8.346], [6.062, 6.389, 8.036], [6.429, 1.94, 10.958], [2.249, 4.91, 5.89], [8.604, 1.15, 8.123], [9.87, 1.815, 5.665], [3.822, 2.629, 11.377], [2.959, 8.651, 10.674], [9.538, 8.583, 10.387], [9.361, 3.34, 5.328], [0.924, 1.578, 5.201], [7.606, 2.42, 7.938], [9.434, 7.773, 7.846], [8.337, 8.736, 5.527], [10.404, 8.076, 9.096], [4.711, 6.505, 7.176], [6.602, 5.694, 15.348], [7.852, 10.403, 7.442], [7.261, 1.677, 13.659], [9.651, 4.77, 6.072], [9.295, 4.494, 7.644], [0.721, 6.652, 9.152], [6.132, 10.405, 5.484], [3.072, 6.178, 5.242], [4.292, 10.665, 15.546], [4.128, 8.732, 5.712], [7.008, 7.414, 7.262], [8.808, 6.131, 5.737], [6.715, 4.896, 8.026], [2.352, 7.602, 7.308], [6.671, 9.774, 16.355], [8.712, 0.802, 5.086], [10.427, 9.898, 13.784], [2.51, 1.845, 7.397], [8.913, 0.566, 9.597], [1.651, 1.497, 13.319], [1.826, 4.258, 13.162], [8.779, 2.175, 23.434], [0.739, 8.986, 17.921], [8.718, 10.764, 19.368], [1.272, 8.528, 16.083], [8.298, 8.138, 15.254], [8.749, 3.926, 21.479], [7.22, 4.225, 18.197], [7.502, 9.287, 19.488], [1.094, 9.161, 23.507], [4.394, 9.216, 19.83], [10.088, 2.884, 12.469], [0.912, 6.838, 13.223], [4.903, 5.663, 21.964], [8.782, 9.167, 23.443], [8.746, 0.414, 21.487], [1.622, 5.485, 16.566], [6.023, 3.916, 21.667], [3.533, 2.168, 23.446], [8.752, 7.425, 21.478], [4.833, 2.356, 19.846], [0.779, 7.42, 21.678], [3.396, 3.994, 19.462], [7.557, 1.883, 19.05], [9.56, 5.674, 19.793], [3.535, 9.158, 23.434], [7.493, 7.416, 23.06], [9.894, 7.349, 17.74], [10.159, 5.671, 21.965], [4.589, 3.794, 14.482], [1.968, 7.54, 18.701], [7.488, 3.921, 23.06], [3.5, 7.397, 21.486], [8.481, 7.56, 19.293], [3.561, 0.583, 19.355], [10.159, 9.166, 21.977], [3.494, 0.42, 21.489], [3.494, 3.908, 21.48], [3.533, 5.654, 23.44], [10.16, 2.169, 21.972], [1.092, 2.169, 23.502], [1.09, 5.669, 23.498], [7.49, 0.418, 23.068], [6.556, 7.568, 16.172], [7.127, 7.039, 18.044], [0.771, 3.919, 21.681], [2.244, 0.414, 23.077], [6.344, 9.164, 23.491], [0.772, 0.416, 21.694], [8.791, 3.728, 19.318], [3.925, 7.452, 19.072], [6.338, 5.667, 23.489], [1.975, 2.854, 15.67], [8.78, 5.675, 23.431], [0.645, 5.763, 18.268], [5.987, 2.725, 18.136], [10.146, 3.978, 17.887], [9.65, 2.055, 15.48], [2.242, 7.411, 23.071], [3.199, 4.377, 15.856], [10.093, 9.135, 19.797], [4.902, 2.168, 21.97], [9.68, 4.738, 14.771], [6.34, 2.174, 23.493], [9.981, 2.055, 19.794], [2.103, 10.421, 18.184], [4.911, 9.162, 21.967], [0.292, 3.194, 14.287], [6.018, 0.418, 21.683], [4.232, 3.899, 17.53], [2.243, 3.915, 23.068], [6.025, 7.413, 21.669], [4.626, 5.681, 19.792], [6.333, 1.895, 16.273], [1.149, 10.47, 11.407], [5.016, 0.713, 17.977], [2.394, 2.279, 19.096], [7.453, 6.398, 11.02], [7.593, 3.672, 14.914], [9.751, 10.525, 17.54], [3.387, 8.553, 15.289], [0.716, 1.93, 17.54], [5.299, 5.883, 13.623], [4.498, 7.738, 17.187], [5.404, 0.225, 12.579], [1.84, 5.054, 19.554], [7.107, 4.518, 12.71], [8.609, 10.493, 15.029], [2.662, 9.678, 13.517], [5.295, 7.806, 14.551], [10.216, 7.019, 15.127], [4.0, 1.566, 13.714], [1.366, 2.634, 11.327]]}, "notes_on_the_results": {"known_limit": "Where our DFT code holds a lanthanide's 4f shell in the core, it uses pslibrary's PAW files with an added f projector. That projector was set by agreement with VASP, so a repeat in VASP isn't wholly independent. "}, "run_times": ["melt and quench of 2 cells with the learned potential PET-MAD, 64 runs (164 atoms): 2,217 to 6,336 s each on 4 vCPUs (AMD EPYC, Intel Xeon).", "r²SCAN relaxation in our DFT code, 128 runs (164 atoms): 153 to 1,060 s each on 16 vCPUs (AMD EPYC, Intel Xeon).", "HSE06 single point in our DFT code, 4 runs (164 atoms): 430 to 1,171 s each on 16 vCPUs (AMD EPYC, Intel Xeon)."]}